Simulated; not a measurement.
{"material": "amorphous AlN", "defect": "Ru in place of Al", "method": "These results are calculated by density functional theory, in the hybrid HSE06 unless a key names another functional. The film is modelled by 6 periodic cells, with no surface, which were chosen from 12 for a low energy and a wide gap. First the learned potential PET-MAD-S 1.6 quenched them from the melt at about 100 K/ps, with springs to keep hot anions from pairing. r²SCAN then aged each by keeping whichever of over 100 local disturbances lowered it, and r²SCAN+rVV10 relaxed it to zero stress. Plain r²SCAN then relaxed its atoms once more. Each site is a random Al atom of a cell. The film only relaxes about the defect, and isn't melted or annealed with it, so an impurity that was there during growth may be bonded otherwise. Our plane-wave PAW DFT code relaxed each charge at fixed volume and spin, first in r²SCAN (500 eV) from distorted starts and from the neighbouring charges' structures, and then in HSE06 (450 eV) from the best of those, at the k-point (¼, ¼, ¼), with Γ too for the band edges. Spin–orbit coupling and zero-point motion are left out. Charged cells have Kumagai and Oba's correction, and vertical levels that of Gake et al., both in our own code, with the film's dielectric constants from perturbation theory in r²SCAN, at Γ in one to three of its cells.", "known_error": "In our tests, mostly on vacancies, H and main-group guests in oxides and nitrides, a site's thermodynamic level in HSE06 moved by 0.05 eV in VASP at the same structures (root mean square), by 0.2 in a cell four times as large, and by 0.2 with 60% more starts, which moved a mean of six sites by 0.1. Most hardly moved, and a few by 1 eV or more. Those starts moved HSE06's vertical levels by 0.4 eV, and formation energies in both HSE06 and r²SCAN by 0.2, apart from two sites in Si₃N₄. Where we compared them, HSE06's gaps of such cells lay from about 1.5 eV under measured ones (SiO₂ and AlN) to about 1 over (Nb₂O₅), so whether a level near an edge is in a real film's gap isn't settled.", "check_against_measurements": "We found no measured level of an identified defect in an amorphous nitride. In HSE06, eleven vertical levels in amorphous oxides were 0.9 eV from measured absorption, photoemission and detrapping energies (root mean square), which misses our bar of 0.6, though an absorption also has the attraction that these leave out. The error in a change was 1.2 eV, against 2.1 for predicting none. HSE06's thermodynamic levels in two silicate glasses failed against redox potentials in melts: under 80% of pairs were in order, and changes were worse than predicting none. A melt compensates each charge and these cells don't, and the errors follow the defect's charge, by about 1 eV for each unit.", "definitions": "A level is the Fermi level at which two relaxed charges are equal in energy, whatever barrier lies between them. A vertical level keeps the atoms of its first charge, and has no attraction between electron and hole. Each method's edges are its own highest filled and lowest empty levels of the same cell with nothing added. They can be tail states, and they and the film's own traps can lie on the miscoordinated atoms that a fast quench leaves. U is the level at which a charge gains an electron less that at which it loses one. It is given only at sites where every carrier is on or beside the defect, and the spin on the Ru changes in both steps with no bond between anions made or broken, so its mean needn't be the difference of the mean levels. A carrier counts as spread if under about half of it lies in a sphere of 15 atoms' volume. So small a cell can't hold a shallow, hydrogen-like state. A state with no unpaired electron is spin-restricted. Each method has its own state of each charge, which is the lowest that it found, except that one with a spread carrier has to be 0.7 eV lower to count, and one with a carrier trapped elsewhere 0.5 eV. Charges that weren't tried can be lower, as the film itself can trap further carriers. A bond is any contact within 0.45 Å of the covalent radii's sum that no third atom bridges at over 80°. Formation energies have the Fermi level at the method's own valence edge, and exchange atoms with hcp Ru and fcc Al. They leave out what the glass itself gained, where undoing the defect shows a gain. If the Ru held all the change, its formal valence would be the charge plus 3. An atom's spin or share is that in its Voronoi cell.", "charges_tried": ["+3", "+2", "+1", "0", "−1"], "site": "1 of 6", "place_angstrom": [3.81, 2.55, 0.87], "bonds_of_the_Al_that_was_there_in_r2scan": "N at 1.83, N at 1.86, N at 1.89, N at 1.92 Å", "the_host_cells_atoms_by_number_of_bonds_in_r2scan": {"Al": {"3": 3, "4": 49, "5": 2}, "N": {"3": 2, "4": 51, "5": 1}}, "structure_before_relaxing_made_from_the_r2scan_host": {"lattice_angstrom": [[10.972, -0.127, -0.09], [-0.129, 10.337, -0.141], [-0.092, -0.14, 10.443]], "positions_angstrom": {"Al1": [5.47, 5.63, 4.34], "Al2": [7.01, 1.34, 4.86], "Al3": [6.74, 2.03, 1.72], "Al4": [10.19, 6.32, 4.29], "Al5": [3.84, 8.6, 9.27], "Al6": [10.75, 4.83, 9.37], "Al7": [0.8, 8.57, 9.4], "Al8": [9.38, 4.44, 1.67], "Al9": [1.65, 6.93, 5.14], "Al10": [2.84, 5.23, 2.66], "Al11": [7.05, 6.81, 0.55], "Al12": [7.99, 4.62, 7.83], "Al13": [0.64, 9.15, 3.95], "Al14": [5.4, 4.92, 1.94], "Al15": [9.89, 7.21, 7.39], "Al16": [7.62, 1.52, 7.86], "Al17": [5.3, 0.27, 7.46], "Al18": [8.82, 9.22, 3.79], "Al19": [3.38, 9.88, 4.87], "Al20": [5.1, 5.78, 8.97], "Al21": [0.51, 3.76, 3.93], "Al22": [2.85, 6.71, 0.05], "Al23": [0.71, 2.56, 0.64], "Al24": [5.67, 0.58, 10.02], "Al25": [2.01, 1.23, 3.03], "Al26": [10.78, 9.93, 0.9], "Al27": [4.61, 7.52, 6.63], "Al28": [10.83, 4.55, 6.49], "Al29": [7.0, 8.49, 8.48], "Al30": [8.34, 4.03, 4.35], "Al31": [1.98, 2.13, 6.27], "Al32": [9.34, 7.15, -0.18], "Al33": [4.79, 7.89, 2.25], "Al34": [5.08, 0.34, 2.57], "Al35": [6.36, 3.67, 9.68], "Al36": [7.57, 9.3, 1.2], "Al37": [2.52, 3.76, 8.76], "Al38": [2.58, 9.75, 1.14], "Al39": [0.64, 7.19, 1.79], "Al40": [4.37, 2.76, 3.86], "Al41": [7.81, 6.54, 2.83], "Al42": [3.14, 4.66, 5.68], "Al43": [10.6, 0.41, 8.47], "Al44": [9.1, 2.41, 10.29], "Al45": [0.74, 9.64, 6.51], "Al46": [8.67, 9.6, 6.28], "Al47": [2.26, 6.15, 7.94], "Al48": [7.73, 6.75, 5.73], "Al49": [2.4, 0.83, 9.16], "Al50": [5.85, 8.85, 4.79], "Al51": [9.99, 1.54, 5.62], "Al52": [9.47, 1.6, 2.7], "Al53": [5.18, 3.38, 6.76], "N54": [8.71, 6.1, 1.23], "N55": [3.77, 8.3, 0.71], "N56": [3.51, 0.99, 1.84], "N57": [4.13, 0.13, 9.01], "N58": [1.88, 8.89, 5.3], "N59": [8.19, 7.98, 7.05], "N60": [5.94, 7.04, 5.39], "N61": [6.19, 1.79, 6.59], "N62": [10.28, 0.98, 10.23], "N63": [6.8, 0.02, 8.61], "N64": [6.06, 4.54, 7.99], "N65": [1.33, 0.89, 7.56], "N66": [0.32, 3.02, 5.7], "N67": [9.24, 0.91, 7.22], "N68": [8.5, 4.9, 6.07], "N69": [7.76, 8.08, 10.09], "N70": [6.0, 5.39, 0.2], "N71": [1.4, 10.07, 10.19], "N72": [8.68, 7.36, 4.2], "N73": [1.93, 4.93, 4.28], "N74": [0.96, 4.72, 8.14], "N75": [0.52, 7.38, 3.55], "N76": [1.17, 9.91, 2.4], "N77": [2.24, 7.64, 8.94], "N78": [10.5, 3.85, 0.26], "N79": [7.4, 9.87, 4.85], "N80": [2.93, 1.44, 4.68], "N81": [0.0, 6.48, 6.11], "N82": [4.41, 6.22, 2.89], "N83": [2.27, 2.5, 10.09], "N84": [6.92, 4.95, 3.31], "N85": [10.84, 8.04, 0.34], "N86": [8.68, 2.14, 4.41], "N87": [3.38, 5.31, 9.24], "N88": [8.44, 2.71, 1.56], "N89": [4.63, 9.35, 6.15], "N90": [3.94, 3.73, 2.26], "N91": [9.92, 4.64, 3.47], "N92": [5.26, 7.59, 8.43], "N93": [9.4, 5.9, 8.72], "N94": [4.79, 4.11, 5.09], "N95": [5.9, 1.79, 3.42], "N96": [3.23, 3.27, 7.09], "N97": [8.01, 3.02, 8.94], "N98": [3.1, 6.41, 6.32], "N99": [10.26, 9.9, 5.0], "N100": [9.12, 10.03, 2.12], "N101": [0.51, 2.34, 2.6], "N102": [4.54, 9.26, 3.49], "N103": [6.39, 0.22, 1.23], "N104": [1.79, 5.93, 1.28], "N105": [6.67, 7.82, 2.07], "N106": [5.6, 2.51, 0.18], "N107": [10.71, 8.84, 7.85], "Ru108": [3.81, 2.55, 0.87]}}, "gap_in_hse06_ev": 3.72, "gap_in_r2scan_ev": 2.96, "levels": [{"charges": "+3/+2", "above_valence_edge_in_hse06_ev": -0.31, "below_conduction_edge_in_hse06_ev": 4.03, "above_valence_edge_in_r2scan_ev": -0.6, "notes_on_hse06": ["Here it lies below the valence edge, so charge +3 is at best metastable."]}, {"charges": "+2/+1", "above_valence_edge_in_hse06_ev": 0.65, "below_conduction_edge_in_hse06_ev": 3.07, "above_valence_edge_in_r2scan_ev": 0.3}, {"charges": "+1/0", "above_valence_edge_in_hse06_ev": 1.97, "below_conduction_edge_in_hse06_ev": 1.76, "above_valence_edge_in_r2scan_ev": 1.48}, {"charges": "0/−1", "above_valence_edge_in_hse06_ev": 3.11, "below_conduction_edge_in_hse06_ev": 0.62, "above_valence_edge_in_r2scan_ev": 2.38}], "vertical_levels": [{"from_charge": "+3", "to_charge": "+2", "above_valence_edge_in_hse06_ev": 0.32, "below_conduction_edge_in_hse06_ev": 3.41}, {"from_charge": "+2", "to_charge": "+3", "above_valence_edge_in_hse06_ev": -0.87, "below_conduction_edge_in_hse06_ev": 4.6, "notes_on_hse06": ["Here it lies within the valence band."]}, {"from_charge": "+2", "to_charge": "+1", "above_valence_edge_in_hse06_ev": 1.24, "below_conduction_edge_in_hse06_ev": 2.48}, {"from_charge": "+1", "to_charge": "+2", "above_valence_edge_in_hse06_ev": 0.1, "below_conduction_edge_in_hse06_ev": 3.63}, {"from_charge": "+1", "to_charge": "0", "above_valence_edge_in_hse06_ev": 2.78, "below_conduction_edge_in_hse06_ev": 0.94}, {"from_charge": "0", "to_charge": "+1", "above_valence_edge_in_hse06_ev": 1.19, "below_conduction_edge_in_hse06_ev": 2.54}, {"from_charge": "0", "to_charge": "−1", "above_valence_edge_in_hse06_ev": 3.98, "below_conduction_edge_in_hse06_ev": -0.25, "notes_on_hse06": ["Here it lies within the conduction band."]}, {"from_charge": "−1", "to_charge": "0", "above_valence_edge_in_hse06_ev": 1.51, "below_conduction_edge_in_hse06_ev": 2.21}], "u_by_charge_in_hse06_ev": {"+2": 0.96, "+1": 1.32, "0": 1.14}, "states_in_hse06": [{"charge": "+3", "unpaired_electrons": 2, "carriers": "on or beside the defect", "formation_energy_in_r2scan_ev": 5.1, "correction_included_in_hse06_ev": 2.21, "bonds_of_the_added_Ru": "N at 1.80, N at 1.84, N at 1.87, N at 1.88 Å", "atoms_with_most_spin": [{"atom": "Ru108", "spin": 1.13}, {"atom": "N56", "spin": 0.17, "from_the_added_atom_angstrom": 1.8, "bonds": "Ru at 1.84, Al at 1.96, Al at 1.96, Al at 2.08 Å"}, {"atom": "N90", "spin": 0.17, "from_the_added_atom_angstrom": 1.8, "bonds": "Ru at 1.80, Al at 2.06, Al at 2.08, Al at 2.09 Å"}, {"atom": "N106", "spin": 0.11, "from_the_added_atom_angstrom": 1.9, "bonds": "Ru at 1.87, Al at 1.89, Al at 1.98, Al at 2.09 Å"}], "other_minima": [{"uncorrected_energy_over_this_in_hse06_ev": 0.38, "unpaired_electrons": 0}], "unpaired_electrons_tried_in_either_method": [0, 2], "starts": {"HSE06": 2, "r²SCAN": 17}, "largest_force_ev_per_angstrom": 0.018, "relaxed_positions_of_atoms_that_moved_over_0.15_angstrom": {"Al40": [4.36, 2.67, 4.01]}}, {"charge": "+2", "unpaired_electrons": 1, "carriers": "on or beside the defect", "lowest_of_the_charges_tried_at_fermi_levels": "below 0.65 eV", "formation_energy_in_r2scan_ev": 4.5, "correction_included_in_hse06_ev": 1.1, "bonds_of_the_added_Ru": "N at 1.85, N at 1.88, N at 1.91, N at 1.92 Å", "atoms_with_most_spin": [{"atom": "Ru108", "spin": 0.66}], "other_minima": [{"uncorrected_energy_over_this_in_hse06_ev": 0.53, "unpaired_electrons": 3}], "unpaired_electrons_tried_in_either_method": [1, 3], "starts": {"HSE06": 2, "r²SCAN": 17}, "largest_force_ev_per_angstrom": 0.011}, {"charge": "+1", "unpaired_electrons": 0, "carriers": "on or beside the defect", "lowest_of_the_charges_tried_at_fermi_levels": "above 0.65 eV and below 1.97 eV", "formation_energy_in_r2scan_ev": 4.81, "correction_included_in_hse06_ev": 0.36, "bonds_of_the_added_Ru": "N at 1.90, N at 1.94, N at 1.95, N at 1.96 Å", "other_minima": [{"uncorrected_energy_over_this_in_hse06_ev": 0.32, "unpaired_electrons": 2}, {"uncorrected_energy_over_this_in_hse06_ev": 1.01, "unpaired_electrons": 4}], "unpaired_electrons_tried_in_either_method": [0, 2, 4], "starts": {"HSE06": 3, "r²SCAN": 11}, "largest_force_ev_per_angstrom": 0.007}, {"charge": "0", "unpaired_electrons": 1, "carriers": "on or beside the defect", "lowest_of_the_charges_tried_at_fermi_levels": "above 1.97 eV and below 3.11 eV", "formation_energy_in_r2scan_ev": 6.28, "bonds_of_the_added_Ru": "N at 1.96, N at 2.01, N at 2.02, N at 2.04 Å", "atoms_with_most_spin": [{"atom": "Ru108", "spin": 0.72}], "other_minima": [{"uncorrected_energy_over_this_in_hse06_ev": 0.44, "unpaired_electrons": 3}], "unpaired_electrons_tried_in_either_method": [1, 3, 5], "starts": {"HSE06": 2, "r²SCAN": 14}, "largest_force_ev_per_angstrom": 0.028, "relaxed_positions_of_atoms_that_moved_over_0.15_angstrom": {"N83": [2.05, 2.48, 9.96], "N106": [5.81, 2.56, 0.23], "Ru108": [3.82, 2.61, 0.65]}}, {"charge": "−1", "unpaired_electrons": 0, "carriers": "on or beside the defect", "lowest_of_the_charges_tried_at_fermi_levels": "above 3.11 eV", "formation_energy_in_r2scan_ev": 8.66, "correction_included_in_hse06_ev": 0.01, "bonds_of_the_added_Ru": "N at 1.87, N at 1.89, N at 1.96 Å", "other_minima": [{"uncorrected_energy_over_this_in_hse06_ev": 0.12, "unpaired_electrons": 0}, {"uncorrected_energy_over_this_in_hse06_ev": 0.22, "unpaired_electrons": 2}, {"uncorrected_energy_over_this_in_hse06_ev": 0.43, "unpaired_electrons": 4}], "unpaired_electrons_tried_in_either_method": [0, 2, 4], "starts": {"HSE06": 4, "r²SCAN": 14}, "largest_force_ev_per_angstrom": 0.015, "relaxed_positions_of_atoms_that_moved_over_0.15_angstrom": {"N56": [3.57, 0.82, 1.9], "N83": [2.11, 2.5, 9.9], "N101": [0.29, 2.28, 2.77], "N106": [5.75, 2.55, 0.18], "Ru108": [3.25, 2.48, 1.1]}}]}